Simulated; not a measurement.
{"material": "MgY on β-Ga₂O₃(100)", "family": "contacts to zinc oxide and gallium oxide", "design": {"semiconductor": "beta-Ga2O3", "face": "(100)", "contact": "MgY"}, "name": "MgY on β-Ga₂O₃(100)", "semiconductor": "beta-Ga2O3", "semiconductor_face": "(100)", "contact": "MgY", "contact_structure": "relaxed from COD 1539461", "contact_space_group": "Pm-3m", "spin": "none, so any magnetic order is left out", "terminating_element": null, "segregated_element": null, "method": "Periodic cells of alternating semiconductor and contact, each with two interfaces and its own orientation of the contact, which takes the strain. The learned potential PET-MAD chose each cell's endings and arrangement. The DFT code then relaxed all but the semiconductor's middle in r²SCAN (PAW, 480 eV). A barrier joins r²SCAN's Fermi level to the bulk's HSE06 band edges through the electrostatic potential in that middle. It and the interface energy are means of the cell's two interfaces. The interface energy is against the bulk semiconductor and the strained contact, whose strain energy is the learned potential's, at the chemical potentials given, which are in the middle of any range that is left free, and against the pure element for any added atoms. That with no reservoir has each cell at the potentials that favour it least, of those that the two crystals allow. A relaxation has settled once its forces are under 0.12 eV/Å and the next step promises under 0.03 eV, or once they are under 0.35 eV/Å and two steps have gained under 0.03 eV.", "check_against_measurements": {"summary": "This method failed its comparison with measurements on such contacts. Against published electron barriers of 28 contacts on ZnO and β-Ga₂O₃, it was 0.57 eV off (root mean square), and 0.28 eV too low on average. The difference between two contacts was 0.75 eV off, which is worse than the 0.25 eV of predicting none, as it makes barriers vary with the metal far more than measured ones do. Compounds and interface energies are unchecked. That comparison came before the search was made to favour stoichiometric faces, and a rerun of most of its cases was still worse than predicting none. The calculated gaps of ZnO and β-Ga₂O₃ are only 2.50 and 4.19 eV, against a measured 3.35 (as quoted in Allen's thesis, University of Canterbury, 2008) and 4.88 (as quoted by Mock et al., Physical Review B 96, 245205, 2017), so hole barriers are probably too low. So these values are this method's, and aren't known to be a real contact's.", "properties": {}}, "notes": ["every interface is clean and at 0 K; the search lets the outer 3 to 4 Å of each crystal mix, which for a reactive metal can take up most or all of the contact, as that may be only 11 Å thick", "the search is short and can miss the lowest arrangement, and the barriers have no image lowering or band bending", "the k-mesh is shifted to leave out the zone's centre, so states at a band's very edge aren't sampled; a negative barrier means that the Fermi level lies in the band, and its size is rough", "in choosing the cells, any more or less O than a stoichiometric face has was priced at whichever end of the semiconductor's range of chemical potentials favours it least"], "caution": "Some of these results are doubtful; see the notes after them.", "electron_barrier_eV": 0.09, "hole_barrier_eV": 4.1, "hse06_band_gap_eV": 4.19, "interface_energy_J_per_m2": -4.96, "interface_energy_with_no_reservoir_J_per_m2": -4.11, "values_are": "means over the cells", "cells_without_a_result": 0, "barrier_standard_error_eV": 0.27, "barrier_standard_error_is": "from the 0.27 eV by which such a contact's cells usually scatter", "chemical_potentials_against_the_elements_eV": {"Ga": -2.61, "O": -1.74, "Mg": -0.13, "Y": -0.13}, "cells": [{"contact_face": "(100)", "contact_strains_percent": [0.7, -3.8], "area_angstrom2": 70.6, "formula": "Ga72Mg16O112Y20", "electron_barrier_eV": 0.09, "hole_barrier_eV": 4.1, "interface_energy_J_per_m2": -4.96, "k_mesh": [4, 4, 1], "largest_force_eV_per_angstrom": 0.052, "relaxation_settled": true, "thickest_mixed_layer_angstrom": 5.0, "contact_atoms": 36, "contact_atoms_over_3.6_angstrom_from_the_semiconductors": 2, "structure_from_the_learned_potential": {"lattice_angstrom": [[6.077, 5.808, 0.0], [-6.077, 5.808, 0.0], [-3.45, 0.173, 41.315]], "species": ["O", "Ga", "Ga", "Ga", "Mg", "Mg", "Mg", "Ga", "Mg", "O", "O", "Y", "Y", "O", "O", "Mg", "Y", "O", "O", "O", "Y", "O", "O", "O", "Ga", "O", "O", "Ga", "O", "O", "Ga", "O", "Ga", "Ga", "Ga", "Ga", "Ga", "O", "O", "O", "O", "O", "O", "O", "O", "Ga", "Ga", "Ga", "Ga", "Ga", "Ga", "Ga", "O", "Ga", "O", "O", "O", "O", "O", "O", "O", "O", "O", "O", "O", "O", "O", "O", "O", "Ga", "Ga", "Ga", "Ga", "Ga", "Ga", "Ga", "Ga", "O", "O", "O", "O", "O", "O", "O", "O", "Ga", "Ga", "Ga", "Ga", "Ga", "Ga", "Ga", "Ga", "O", "O", "O", "O", "O", "O", "O", "O", "O", "O", "O", "O", "O", "O", "O", "O", "Ga", "Ga", "Ga", "Ga", "Ga", "Ga", "Ga", "Ga", "O", "O", "O", "O", "O", "O", "O", "O", "Ga", "Ga", "Ga", "Ga", "Ga", "Ga", "Ga", "Ga", "O", "O", "O", "O", "O", "O", "O", "O", "O", "O", "O", "O", "O", "O", "Ga", "O", "O", "Ga", "Ga", "Ga", "Ga", "Ga", "Ga", "Ga", "O", "O", "O", "O", "O", "O", "O", "O", "Ga", "Ga", "Ga", "Ga", "O", "Ga", "Ga", "Ga", "O", "Ga", "O", "O", "O", "O", "O", "O", "O", "Y", "O", "O", "O", "Y", "Mg", "O", "Y", "Y", "O", "Y", "O", "O", "Y", "Mg", "Ga", "Ga", "Ga", "Mg", "Mg", "Mg", "Ga", "Mg", "Y", "Y", "Y", "Y", "Y", "Mg", "Mg", "Mg", "Mg", "Mg", "Y", "Y", "Y", "Y", "Y"], "cartesian_positions_angstrom": [[-4.749, 6.774, -16.85], [0.428, 4.544, -16.987], [1.428, 8.774, -16.732], [-1.285, 9.485, -16.81], [-0.349, 1.916, -16.414], [-3.502, 5.564, -15.95], [2.585, 4.078, -15.341], [5.077, 5.549, -14.969], [3.008, 7.604, -14.8], [3.033, 5.714, -14.347], [-3.393, 5.617, -13.959], [-1.479, 4.304, -13.544], [-1.187, 7.833, -14.161], [2.842, 2.801, -13.895], [-0.186, 6.012, -13.631], [1.506, 9.905, -13.249], [1.312, 1.501, -13.302], [-3.079, 2.824, -13.098], [-0.033, 8.89, -12.856], [0.307, 3.35, -12.796], [1.622, 5.392, -12.718], [-1.619, 7.485, -11.098], [1.683, 7.07, -11.149], [-4.553, 4.224, -11.128], [3.012, 8.537, -11.057], [-1.553, 4.334, -11.162], [1.58, 1.571, -11.083], [-0.171, 8.876, -10.991], [-1.429, 1.645, -11.066], [4.383, 4.3, -10.977], [-0.045, 3.018, -10.848], [1.591, 4.234, -10.763], [3.047, 2.919, -10.625], [-1.541, 5.889, -10.117], [4.576, 5.898, -10.048], [-4.525, 5.756, -10.04], [1.55, 5.851, -9.74], [0.03, 0.03, -9.049], [3.02, 8.694, -9.075], [-0.01, 8.694, -9.052], [-3.021, 5.866, -9.038], [-0.084, 5.877, -8.999], [-0.013, 2.899, -8.944], [3.138, 5.908, -8.91], [-3.042, 8.661, -8.787], [1.522, 8.726, -7.965], [-1.574, 2.912, -7.928], [-1.456, 8.726, -7.842], [1.467, 2.917, -7.807], [0.013, 11.555, -7.047], [-3.038, 5.73, -7.056], [-0.038, 5.749, -7.023], [1.504, 4.578, -7.069], [3.071, 5.748, -6.999], [-4.553, 4.522, -7.086], [-1.542, 4.508, -7.031], [4.598, 4.526, -6.991], [1.51, 7.169, -6.947], [-4.57, 7.128, -6.896], [-1.507, 7.14, -6.893], [4.568, 7.164, -6.908], [-3.039, 5.953, -5.087], [0.001, 0.149, -5.072], [0.007, 5.956, -5.072], [3.031, 5.96, -5.071], [-3.038, 8.578, -4.931], [0.0, 2.77, -4.931], [0.0, 8.578, -4.931], [3.038, 8.578, -4.931], [-1.519, 7.369, -4.864], [1.519, 1.561, -4.864], [1.519, 7.369, -4.864], [-1.519, 1.561, -4.864], [-3.038, 4.38, -4.054], [0.0, 10.188, -4.054], [0.0, 4.38, -4.054], [3.038, 4.38, -4.054], [-1.519, 4.423, -3.02], [-4.557, 4.423, -3.02], [1.519, 4.423, -3.02], [4.557, 4.423, -3.02], [-1.519, 7.234, -2.931], [-4.557, 7.234, -2.931], [1.519, 7.234, -2.931], [4.557, 7.234, -2.931], [0.0, 7.276, -1.897], [-3.038, 7.276, -1.897], [3.038, 7.276, -1.897], [0.0, 1.469, -1.897], [-1.519, 4.288, -1.087], [1.519, 10.096, -1.087], [1.519, 4.288, -1.087], [-1.519, 10.096, -1.087], [0.0, 3.079, -1.02], [-3.038, 3.079, -1.02], [3.038, 3.079, -1.02], [0.0, 8.886, -1.02], [0.0, 5.69, -0.913], [-3.038, 5.69, -0.913], [3.038, 5.69, -0.913], [0.0, 11.498, -0.913], [-1.519, 4.504, 0.913], [-4.557, 4.504, 0.913], [1.519, 4.504, 0.913], [4.557, 4.504, 0.913], [-1.519, 7.116, 1.02], [-4.557, 7.116, 1.02], [1.519, 7.116, 1.02], [4.557, 7.116, 1.02], [0.0, 5.907, 1.087], [-3.038, 5.907, 1.087], [3.038, 5.907, 1.087], [0.0, 0.099, 1.087], [-1.519, 2.918, 1.897], [1.519, 8.726, 1.897], [1.519, 2.918, 1.897], [-1.519, 8.726, 1.897], [0.0, 2.961, 2.931], [-3.038, 2.961, 2.931], [3.038, 2.961, 2.931], [0.0, 8.769, 2.931], [0.0, 5.772, 3.02], [-3.038, 5.772, 3.02], [3.038, 5.772, 3.02], [0.0, 11.58, 3.02], [1.519, 5.814, 4.054], [-1.519, 5.814, 4.054], [4.557, 5.814, 4.054], [-4.557, 5.814, 4.054], [0.0, 2.826, 4.864], [3.038, 8.634, 4.864], [-3.038, 8.634, 4.864], [0.0, 8.634, 4.864], [1.519, 1.616, 4.931], [-1.519, 1.616, 4.931], [-1.519, 7.424, 4.931], [1.519, 7.424, 4.931], [1.52, 4.238, 5.086], [-1.51, 4.238, 5.079], [-1.518, 10.047, 5.082], [1.513, 10.046, 5.066], [-3.027, 3.058, 6.9], [-0.021, 8.842, 6.921], [3.036, 3.039, 6.924], [0.015, 3.052, 6.937], [-3.016, 5.689, 7.021], [3.02, 5.664, 7.029], [-4.545, 4.474, 6.981], [-0.007, 11.463, 7.078], [-0.0, 5.666, 7.058], [4.534, 4.452, 7.028], [1.514, 4.449, 7.05], [-1.515, 4.459, 7.038], [3.024, 7.285, 7.864], [0.031, 1.477, 7.906], [0.011, 7.277, 7.907], [-3.003, 7.287, 7.909], [1.548, 10.114, 8.885], [-1.527, 1.524, 8.913], [-1.59, 10.08, 8.995], [-4.512, 7.252, 9.006], [1.526, 7.292, 8.992], [1.502, 4.316, 9.033], [-1.501, 7.28, 9.05], [-1.541, 4.425, 9.038], [0.013, 10.189, 9.817], [-3.086, 4.362, 9.973], [-0.013, 4.407, 10.033], [3.001, 4.36, 10.07], [-0.07, 0.172, 10.799], [4.533, 7.262, 10.816], [1.58, 1.411, 10.922], [-1.323, 7.588, 10.919], [3.085, 8.558, 10.956], [1.58, 7.235, 10.938], [-3.043, 8.556, 11.076], [0.142, 8.814, 11.069], [-0.043, 2.833, 11.049], [3.076, 5.919, 11.07], [0.049, 5.977, 11.083], [-3.547, 5.415, 11.415], [-1.525, 7.294, 12.746], [0.072, 11.303, 12.915], [1.342, 1.458, 12.955], [-1.461, 1.39, 12.979], [1.646, 7.401, 12.996], [-3.176, 3.511, 13.041], [0.014, 2.875, 13.06], [1.59, 4.342, 13.489], [-0.093, 5.936, 13.458], [-3.034, 8.432, 13.675], [-1.483, 10.115, 14.014], [3.046, 5.965, 14.014], [-1.274, 4.096, 13.899], [1.427, 10.336, 14.372], [-0.017, 9.029, 15.372], [-1.252, 4.07, 15.868], [-1.847, 6.807, 16.297], [0.816, 6.322, 16.422], [5.373, 6.09, 17.429], [1.754, -0.027, 15.984], [1.206, 3.814, 17.393], [2.866, 7.819, 17.003], [-2.712, 4.792, 17.949], [-2.03, 9.007, 17.696], [0.787, 9.713, 18.938], [-0.424, 6.279, 19.17], [-1.263, 2.658, 19.302], [3.093, 5.499, 19.281], [-4.018, 7.168, 19.134], [-2.871, 4.872, 21.222], [1.941, 7.725, 21.206], [1.026, 3.919, 21.132], [-0.233, 0.254, 21.113], [-1.719, 8.684, 21.03], [0.505, 9.68, 23.206], [-0.464, 6.247, 23.324], [-1.223, 2.648, 23.161], [3.24, 5.429, 22.99], [-3.946, 7.233, 23.115]]}, "structure_relaxed_in_r2scan": {"lattice_angstrom": [[6.077, 5.808, 0.0], [-6.077, 5.808, 0.0], [-3.393, 0.21, 41.178]], "species": ["O", "Ga", "Ga", "Ga", "Mg", "Mg", "Mg", "Ga", "Mg", "O", "O", "Y", "Y", "O", "O", "Mg", "Y", "O", "O", "O", "Y", "O", "O", "O", "Ga", "O", "O", "Ga", "O", "O", "Ga", "O", "Ga", "Ga", "Ga", "Ga", "Ga", "O", "O", "O", "O", "O", "O", "O", "O", "Ga", "Ga", "Ga", "Ga", "Ga", "Ga", "Ga", "O", "Ga", "O", "O", "O", "O", "O", "O", "O", "O", "O", "O", "O", "O", "O", "O", "O", "Ga", "Ga", "Ga", "Ga", "Ga", "Ga", "Ga", "Ga", "O", "O", "O", "O", "O", "O", "O", "O", "Ga", "Ga", "Ga", "Ga", "Ga", "Ga", "Ga", "Ga", "O", "O", "O", "O", "O", "O", "O", "O", "O", "O", "O", "O", "O", "O", "O", "O", "Ga", "Ga", "Ga", "Ga", "Ga", "Ga", "Ga", "Ga", "O", "O", "O", "O", "O", "O", "O", "O", "Ga", "Ga", "Ga", "Ga", "Ga", "Ga", "Ga", "Ga", "O", "O", "O", "O", "O", "O", "O", "O", "O", "O", "O", "O", "O", "O", "Ga", "O", "O", "Ga", "Ga", "Ga", "Ga", "Ga", "Ga", "Ga", "O", "O", "O", "O", "O", "O", "O", "O", "Ga", "Ga", "Ga", "Ga", "O", "Ga", "Ga", "Ga", "O", "Ga", "O", "O", "O", "O", "O", "O", "O", "Y", "O", "O", "O", "Y", "Mg", "O", "Y", "Y", "O", "Y", "O", "O", "Y", "Mg", "Ga", "Ga", "Ga", "Mg", "Mg", "Mg", "Ga", "Mg", "Y", "Y", "Y", "Y", "Y", "Mg", "Mg", "Mg", "Mg", "Mg", "Y", "Y", "Y", "Y", "Y"], "cartesian_positions_angstrom": [[-4.785, 6.807, -16.696], [0.421, 4.596, -16.825], [1.436, 8.799, -16.662], [-1.266, 9.553, -16.742], [-0.429, 1.914, -16.375], [-3.426, 5.617, -15.953], [2.666, 4.148, -15.277], [5.082, 5.56, -14.753], [2.946, 7.604, -14.761], [3.063, 5.755, -14.199], [-3.363, 5.676, -13.945], [-1.466, 4.285, -13.716], [-1.205, 7.832, -14.145], [2.877, 2.917, -13.739], [-0.246, 6.014, -13.513], [1.497, 9.95, -13.252], [1.322, 1.557, -13.371], [-3.063, 2.885, -13.049], [-0.004, 8.86, -12.836], [0.253, 3.352, -12.76], [1.575, 5.36, -12.71], [-1.614, 7.477, -11.014], [1.66, 7.108, -11.114], [-4.556, 4.234, -11.09], [3.032, 8.578, -11.088], [-1.562, 4.304, -11.082], [1.575, 1.584, -11.084], [-0.144, 8.837, -10.994], [-1.441, 1.64, -11.005], [4.412, 4.272, -10.908], [-0.06, 3.013, -10.86], [1.592, 4.238, -10.727], [3.046, 2.918, -10.631], [-1.545, 5.865, -10.089], [4.576, 5.886, -10.03], [-4.532, 5.782, -10.053], [1.553, 5.868, -9.748], [0.035, 0.042, -9.013], [3.016, 8.693, -9.032], [0.0, 8.697, -9.008], [-3.038, 5.864, -9.004], [-0.072, 5.874, -8.961], [-0.01, 2.905, -8.918], [3.129, 5.893, -8.879], [-3.047, 8.668, -8.769], [1.525, 8.733, -7.949], [-1.574, 2.913, -7.931], [-1.459, 8.728, -7.849], [1.468, 2.923, -7.809], [0.013, 11.551, -7.053], [-3.042, 5.728, -7.059], [-0.035, 5.741, -7.021], [1.504, 4.561, -6.992], [3.069, 5.738, -6.991], [-4.555, 4.517, -7.021], [-1.544, 4.506, -6.996], [4.597, 4.519, -6.951], [1.51, 7.168, -6.899], [-4.573, 7.134, -6.863], [-1.508, 7.142, -6.864], [4.568, 7.162, -6.876], [-3.039, 5.961, -5.053], [-0.0, 0.156, -5.041], [0.002, 5.963, -5.04], [3.035, 5.966, -5.039], [-3.038, 8.578, -4.931], [0.0, 2.77, -4.931], [0.0, 8.578, -4.931], [3.038, 8.578, -4.931], [-1.519, 7.369, -4.864], [1.519, 1.561, -4.864], [1.519, 7.369, -4.864], [-1.519, 1.561, -4.864], [-3.038, 4.38, -4.054], [0.0, 10.188, -4.054], [0.0, 4.38, -4.054], [3.038, 4.38, -4.054], [-1.519, 4.423, -3.02], [-4.557, 4.423, -3.02], [1.519, 4.423, -3.02], [4.557, 4.423, -3.02], [-1.519, 7.234, -2.931], [-4.557, 7.234, -2.931], [1.519, 7.234, -2.931], [4.557, 7.234, -2.931], [0.0, 7.276, -1.897], [-3.038, 7.276, -1.897], [3.038, 7.276, -1.897], [0.0, 1.469, -1.897], [-1.519, 4.288, -1.087], [1.519, 10.096, -1.087], [1.519, 4.288, -1.087], [-1.519, 10.096, -1.087], [0.0, 3.079, -1.02], [-3.038, 3.079, -1.02], [3.038, 3.079, -1.02], [0.0, 8.886, -1.02], [0.0, 5.69, -0.913], [-3.038, 5.69, -0.913], [3.038, 5.69, -0.913], [0.0, 11.498, -0.913], [-1.519, 4.504, 0.913], [-4.557, 4.504, 0.913], [1.519, 4.504, 0.913], [4.557, 4.504, 0.913], [-1.519, 7.116, 1.02], [-4.557, 7.116, 1.02], [1.519, 7.116, 1.02], [4.557, 7.116, 1.02], [0.0, 5.907, 1.087], [-3.038, 5.907, 1.087], [3.038, 5.907, 1.087], [0.0, 0.099, 1.087], [-1.519, 2.918, 1.897], [1.519, 8.726, 1.897], [1.519, 2.918, 1.897], [-1.519, 8.726, 1.897], [0.0, 2.961, 2.931], [-3.038, 2.961, 2.931], [3.038, 2.961, 2.931], [0.0, 8.769, 2.931], [0.0, 5.772, 3.02], [-3.038, 5.772, 3.02], [3.038, 5.772, 3.02], [0.0, 11.58, 3.02], [1.519, 5.814, 4.054], [-1.519, 5.814, 4.054], [4.557, 5.814, 4.054], [-4.557, 5.814, 4.054], [0.0, 2.826, 4.864], [3.038, 8.634, 4.864], [-3.038, 8.634, 4.864], [0.0, 8.634, 4.864], [1.519, 1.616, 4.931], [-1.519, 1.616, 4.931], [-1.519, 7.424, 4.931], [1.519, 7.424, 4.931], [1.519, 4.23, 5.041], [-1.52, 4.23, 5.039], [-1.519, 10.038, 5.041], [1.517, 10.039, 5.037], [-3.036, 3.045, 6.867], [-0.003, 8.851, 6.876], [3.033, 3.044, 6.872], [0.002, 3.048, 6.87], [-3.029, 5.681, 6.976], [3.028, 5.675, 6.975], [-4.552, 4.467, 7.004], [-0.008, 11.478, 6.983], [0.004, 5.676, 6.976], [4.543, 4.46, 7.025], [1.516, 4.458, 7.041], [-1.513, 4.462, 7.026], [3.02, 7.275, 7.886], [-0.005, 1.47, 7.876], [0.009, 7.272, 7.892], [-3.029, 7.28, 7.89], [1.543, 10.133, 8.91], [-1.526, 1.513, 8.917], [-1.561, 10.123, 8.948], [-4.562, 7.312, 8.922], [1.517, 7.29, 8.954], [1.509, 4.33, 8.979], [-1.51, 7.296, 8.944], [-1.5, 4.337, 8.956], [0.003, 10.083, 9.876], [-3.032, 4.413, 9.947], [-0.001, 4.358, 10.006], [3.02, 4.376, 10.029], [-0.016, 0.072, 10.863], [4.506, 7.26, 10.859], [1.579, 1.462, 10.868], [-1.518, 7.324, 10.906], [3.054, 8.686, 11.036], [1.504, 7.236, 10.956], [-3.062, 8.629, 11.038], [0.06, 8.61, 10.964], [-0.051, 2.784, 11.021], [3.049, 5.984, 10.924], [0.006, 5.891, 11.054], [-3.059, 5.955, 10.924], [-1.492, 7.318, 12.782], [-0.018, 11.338, 13.041], [1.366, 1.411, 12.863], [-1.529, 1.381, 12.954], [1.648, 7.22, 12.953], [-3.13, 3.206, 13.289], [0.064, 2.867, 13.061], [1.578, 4.262, 13.514], [-0.137, 5.892, 13.501], [-3.031, 8.352, 13.736], [-1.544, 10.078, 14.074], [2.959, 5.851, 14.212], [-1.243, 4.032, 13.936], [1.409, 10.233, 14.277], [-0.049, 9.034, 15.434], [-1.226, 4.012, 15.943], [-1.881, 6.768, 16.285], [0.767, 6.29, 16.422], [5.364, 6.204, 17.246], [1.777, -0.13, 15.957], [1.252, 3.808, 17.366], [2.768, 7.923, 17.013], [-2.724, 4.875, 17.994], [-1.992, 8.961, 17.734], [0.766, 9.824, 18.986], [-0.383, 6.322, 19.151], [-1.258, 2.679, 19.32], [3.142, 5.538, 19.213], [-3.966, 7.275, 19.229], [-2.82, 4.926, 21.19], [1.976, 7.766, 21.16], [1.08, 3.98, 21.117], [-0.222, 0.361, 21.143], [-1.678, 8.775, 21.019], [0.569, 9.768, 23.16], [-0.377, 6.3, 23.081], [-1.2, 2.732, 23.182], [3.317, 5.533, 22.933], [-3.922, 7.318, 23.084]]}}], "notes_on_the_results": {"notes": ["in cell 1 one or more of the contact's atoms have at least four O neighbours, as in their oxide, which the mixed layer's thickness can miss; the barrier is that of this reacted interface", "at electron barriers under 0.31 eV the Fermi level is inside r²SCAN's own conduction band, whose electrons may hold the barrier up", "in its cell the two crystals have mixed, so the interface isn't abrupt: the barrier there is that of the mixed layer found, and not of the contact's own crystal and face, and the interface energy includes the heat of that reaction, as far as this thin cell and short search let it go", "the search could add or remove atoms at the chemical potentials given, as if from a reservoir, and the interface energy includes what that gained; had the two crystals been their only source, with pure elements left over, the same cells would give −4.11 J/m², or less if those elements reacted in turn", "the valence edge is the highest level on the k-mesh, without spin–orbit coupling, so the gap and the hole barrier may be a little over this method's converged values"]}, "run_times": ["structure search with the learned potential PET-MAD (220 atoms): 826 s on 16 vCPUs (Intel Xeon).", "r²SCAN relaxation (220 atoms): 852 s on 16 vCPUs (Intel Xeon).", "r²SCAN single point (220 atoms): 359 s on 60 vCPUs (AMD EPYC)."]}